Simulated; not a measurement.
{"step": "SiH3N(CH3)2* → SiH2N(CH3)2* + H*", "covered_by": "(EtCp)*, 5 in the cell, or 3.4 a nm²", "abbreviations": {"EtCp": "ethylcyclopentadienyl, C7H9"}, "face": "CoSi₂(111)", "about": "Part of a network of reactions for the thermal atomic layer deposition of CoSi2 on itself. The slab was cut from the crystal at rev-vdW-DF2's lattice (a = 5.349 Å), and is 10.7 Å thick, with its lowest 50% of atoms held and Si outermost. In rev-vdW-DF2 it had the lowest surface energy of 18 endings of 9 low-index faces that aren't polar, each in its smallest cell, at chemical potentials midway between those of the film's equilibria with its two neighbouring solids. In rev-vdW-DF2's tests of this slab with Cl, CO and an adatom, a finer k-mesh than the energies' moved an energy of adsorption by up to 0.02 eV (1.6%), a wider cell (where the site was the same) by 0.01 eV (1.2%), and more held layers by 0.09 eV (7.5%), where the percentages are of those energies' mean size.", "method": "Plane-wave PAW DFT in our DFT code. rev-vdW-DF2 made the structures and vibrations, from starts that learned potentials proposed, and r²SCAN+rVV10, optB88-vdW and RPBE are single points on those structures. optB88-vdW is close kin to rev-vdW-DF2, so their agreement shows little. RPBE has no dispersion, so it binds large fragments too weakly, to the slab and to each other. A star marks what is adsorbed. Energies are electronic, with no zero-point energy unless they say so. PET-MAD ran with D3 dispersion. The slab is Co48Si96, with its lowest 72 atoms held, in a cell of 1.49 nm² by 30 Å, with a dipole correction. Its k-mesh is 2×2 shifted for structures and 3×3 shifted for energies, which are extrapolated from a Gaussian smearing of 0.2 eV. Each energy had a search for lower electronic states. rev-vdW-DF2's also tested for a magnet, and the other methods have spin only where it found one. In a bond or a structure the slab's atoms are marked (s) and the layer's (l), and z is from the slab's highest atom under the layer alone. Atoms count as bonded within 1.22 times the sum of their covalent radii plus 0.1 Å, and hollows of different stacking aren't told apart. Wavenumbers are with the slab held still, so by the reduced mass the stretch of a bond to one of its atoms is too low, by up to about half where that atom is much the lighter. The layer is held still too, so the stretch of a heavy atom's bond to one of its light atoms can be several times too low. The layer's copies are spectators, and whatever the equation names is added to them. Every structure has that same count, which stay whole on the slab but are arranged anew, and its energy is taken against the layer alone, as its own search arranged it, which needn't be the lowest way. What is added can squeeze the spectators into the rest of a small cell, which can cost more than on a wide face at this coverage. Only a metal atom that is added, bare or in a complex, may bond to spectators, and not if one of its ligands is their like. Any other bond to one counts as another species, and so as another step. Whether such a layer would form, or last at a process's temperature, isn't tested here. Each reactant and product is at its lowest found, in a cell of its own with the whole layer. But SiH3N(CH3)2* was sought by landing the free molecule, so a lower form may lie behind a barrier. A path may pass through such a form, and the values still count from the given one.", "the_layer_alone_in_rev-vdW-DF2": {"copies_by_their_bonds": {"C to 1 Co and 1 Si (×2); C to 1 Si": 1, "C to 1 Co and 1 Si; C to 1 Si (×2)": 1, "C to 1 Co; C to 1 Co and 1 Si; C to 1 Si": 1, "C to 1 Co; C to 1 Si (×2)": 1, "C to 1 Si": 1}}, "search": "The learned potential PET-MAD began 18 scans and 40 guesses with the bonds half made, tried tops in 144 further arrangements of the spectators, and refined the lowest. DFT tried 3 of its lowest paths, and a lower one may exist. Moves between sites, of the spectators too, are taken to be faster than the step.", "known_errors": ["Against 15 barriers of small molecules on Ru, Rh, Ir and NiAl, derived from measurements (three are those of functionals that match molecular beams, one of them RPBE), the mean absolute error was 0.41 eV (46% of the mean size) in rev-vdW-DF2, 0.50 (55%) in r²SCAN+rVV10, 0.35 (39%) in optB88-vdW and 0.16 (18%) in RPBE. On average rev-vdW-DF2 put the 7 from the gas 0.56 eV (77%) too low, the 5 splittings on the surface 0.29 eV (31%) too low and the 3 recombinations 0.28 eV (22%) too high. In rev-vdW-DF2, 29 differences between them of over 0.2 eV (0.87 on average) were 58% off, and 86% had the right sign. So rev-vdW-DF2 missed our pass mark (0.2 eV and 25%, with differences under 50% off and 85% right in sign). RPBE met it. Trends between faces are barely tested. No measured case had a halogen, a precursor or a large ligand, or was on Mo or a silicide.", "That check is of clean faces. Among spectators only two values were checked, water's binding among O on Ru and CO's barrier to burning among O on Rh (with 0.44 of a layer, against the measured 0.5), and the mean absolute error was 0.18 eV (20% of the mean size) in rev-vdW-DF2, 0.33 (37%) in r²SCAN+rVV10, 0.18 (21%) in optB88-vdW and 0.27 (30%) in RPBE. These are too few for a pass.", "A lower arrangement may exist. A fragment that is no step's reactant has seldom had such a start.", "Of 161 random states and tops on covered faces, a search twice as long from another seed found one lower by over 0.1 eV for 29 (18%), by 1.12 eV at most, and only a higher one for 25. It found one for 1 of the 2 that had none.", "In 14 random cases with no spin in the narrower cells, VASP's r²SCAN+rVV10 gave the saddles' heights over their two ends within 0.008 eV of this program's on average (1.0% of their mean size), and 0.04 eV at worst."], "outcome": "The top is a saddle that was converged on DFT's forces, with a negative curvature along its mode. DFT relaxations from its two sides gave the structures before and after it. Those could stop at 0.05 eV/Å, so either may be a shelf and no true minimum.", "top_above_the_reactants_eV": {"covered": {"rev-vdW-DF2": 1.77, "r²SCAN+rVV10": 1.7, "optB88-vdW": 1.85, "RPBE": 3.12, "range": "1.42 eV, 67% of their mean size (0.15 eV without RPBE)"}, "clean": {"rev-vdW-DF2": 0.42, "r²SCAN+rVV10": 0.33, "optB88-vdW": 0.49, "RPBE": 0.5}}, "top_above_the_free_molecule_eV": {"covered": {"rev-vdW-DF2": 1.37, "r²SCAN+rVV10": 1.28, "optB88-vdW": 1.29, "RPBE": 3.34, "range": "2.06 eV, 113% of their mean size (0.09 eV without RPBE)", "signs": "agree"}, "clean": {"rev-vdW-DF2": -0.58, "r²SCAN+rVV10": -0.82, "optB88-vdW": -0.54, "RPBE": 0.57}}, "rise_of_the_top_from_the_clean_face_eV": {"rev-vdW-DF2": 1.95, "r²SCAN+rVV10": 2.1, "optB88-vdW": 1.84, "RPBE": 2.77, "range": "0.93 eV, 43% of their mean size (0.26 eV without RPBE)", "signs": "agree"}, "rates": {"about": "By transition-state theory, at kT/h over the highest in free energy of the top and the two sides, with no tunnelling, diffusion or count of equivalent paths. Where two fragments meet, a constant is per site, and is to be multiplied by both coverages. The adsorbate's atoms vibrate harmonically on a rigid slab, with imaginary modes and those under 50 cm⁻¹ raised to that, which understates the entropy of what is loosely bound. They leave out the layer's own vibrations and the entropy of its arrangements. The products apart have no energy here, so no rise to them is counted.", "°C": [200, 300, 400], "forward": {"rev-vdW-DF2_zero_point_change_to_the_top_eV": -0.05, "rev-vdW-DF2_prefactor_over_the_top_at_300_°C_per_s": "1.4e+10", "log10_rate_constant_per_s": {"rev-vdW-DF2": [-8.1, -5.0, -2.7], "r²SCAN+rVV10": [-7.5, -4.4, -2.3], "optB88-vdW": [-9.0, -5.7, -3.4], "RPBE": [-22.6, -16.9, -12.9], "range": [15.1, 12.5, 10.6], "range_without_RPBE": [1.5, 1.3, 1.1]}}, "from_the_gas": {"about": "Of an ideal gas that is trapped at every collision, and then either leaves or takes this step, on 15 sites a nm². It assumes a free way to where the path begins, which may be a ready hole in the layer, so the real chance may be orders of magnitude lower.", "collisions_per_site_and_s_at_10_Pa": [9300.0, 8500.0, 7800.0], "log10_chance_per_collision_if_the_way_in_is_free": {"rev-vdW-DF2": [-20.7, -18.0, -16.1], "r²SCAN+rVV10": [-19.8, -17.3, -15.5], "optB88-vdW": [-19.8, -17.4, -15.6], "RPBE": [-41.7, -35.4, -30.9], "range": [21.9, 18.1, 15.4], "range_without_RPBE": [0.9, 0.7, 0.6]}}}, "in_rev-vdW-DF2": {"apart": {"SiH3N(CH3)2*": "it lies clear of the slab", "H*": "H to 1 Co and 1 Si"}, "along_the_path": {"before": {"eV_against_the_top_on_the_structures_mesh": -0.78, "parting_Si10–H12_Å": 1.49, "bonded": "it lies clear of the slab"}, "top": {"eV_against_the_top_on_the_structures_mesh": 0.0, "parting_Si10–H12_Å": 1.66, "bonded": "N to 1 Si; Si to 1 Si"}, "after": {"eV_against_the_top_on_the_structures_mesh": -1.96, "parting_Si10–H12_Å": 3.18, "bonded": "N to 1 Si; Si to 1 Co and 2 Si; H to 1 Co and 1 Si"}}, "at_the_top": {"bonds_to_the_slab_Å": {"N5–Si(s)": [2.02], "Si10–Si(s)": [2.92]}, "own_bonds_Å": {"C1–N5": 1.48, "N5–C6": 1.48, "N5–Si10": 1.88, "Si10–H11": 1.5, "Si10–H12": 1.66, "Si10–H13": 1.48}, "bader_charge_e": -0.3, "bader_charges_e": {"C1": 0.28, "N5": -1.5, "C6": 0.29, "Si10": 2.29}, "work_function_eV": {"the_layer_alone": 3.71, "with_it": 3.58}, "wavenumbers_cm-1": "276i 85 110 136 185 219 243 251 318 332 362 425 526 654 690 740 810 855 878 985 1005 1070 1115 1142 1196 1368 1392 1413 1420 1434 1443 2068 2217 2917 2924 2982 3023 3058 3074", "to_the_nearest_spectators_Å": ["H9–H(l) 1.71", "H3–H(l) 1.91", "H8–H(l) 2.15"], "structure_Å": "C1 0.00 0.00 2.56; H2 -0.22 0.10 3.63; H3 -0.33 0.90 2.02; H4 1.09 -0.12 2.40; N5 -0.70 -1.18 1.99; C6 -0.36 -2.37 2.80; H7 -0.80 -2.27 3.81; H8 -0.78 -3.26 2.32; H9 0.72 -2.46 2.90; Si10 -2.57 -1.03 2.03; H11 -2.93 -2.38 2.58; H12 -3.78 -0.99 0.88; H13 -2.72 -0.06 3.15; Si(s) -0.44 -1.21 -0.01; Si(s) -3.63 0.72 -0.07; H(l) 2.26 -2.66 2.19; H(l) -0.79 2.71 2.38; H(l) -2.11 -4.90 1.93"}}, "notes": ["SiH3N(CH3)2* is bound differently on the clean face (N to 1 Si), so the two faces' values are of unlike states.", "Some of the clean face's values are from a cell of another width.", "On the clean face, the saddle's mode hardly changes the reacting Si–H distance, so it's mainly another motion, such as a turn, a slide or an approach to the slab.", "In RPBE the reactant lies above the free molecule at this structure, so barriers and rates from that state mean little there."], "run_times": ["a search for a fragment's layers with the learned potential PET-MAD (272 atoms): 11,290 s on 16 vCPUs (AMD EPYC).", "anneals by molecular dynamics, and relaxations with a learned potential, and not DFT (224 atoms): 123 s on one shared H100.", "relaxations with a learned potential, and not DFT (224 atoms): 2 s on one shared H100.", "rev-vdW-DF2 relaxation of a slab in our DFT code, 4 runs (224 atoms): 333 to 843 s each on 16 vCPUs (AMD EPYC, Intel Xeon).", "rev-vdW-DF2 single point on a slab in our DFT code, with a search for lower electronic states, 3 runs (224 to 237 atoms): 294 to 541 s each on 32 vCPUs (AMD EPYC, Intel Xeon).", "a search for a fragment's poses with the learned potential PET-MAD (157 atoms): 1,300 s on 16 vCPUs (Intel Xeon).", "a search for a step's saddles with the learned potential PET-MAD, 2 runs (157 to 237 atoms): 2,338 to 10,435 s each on 16 vCPUs (AMD EPYC).", "a search for a fragment's poses among spectators with the learned potential PET-MAD (237 atoms): 3,746 s on 16 vCPUs (Intel Xeon).", "rev-vdW-DF2 search for a saddle and its ends in our DFT code, with the learned potential PET-MAD choosing the steps (237 atoms): 2,208 s on 16 vCPUs (AMD EPYC).", "r²SCAN+rVV10 single point on a slab in our DFT code, with a search for lower electronic states, 2 runs (224 to 237 atoms): 216 to 232 s each on 32 vCPUs (AMD EPYC).", "optB88-vdW single point on a slab in our DFT code, with a search for lower electronic states, 2 runs (224 to 237 atoms): 63 to 71 s each on 32 vCPUs (AMD EPYC).", "RPBE single point on a slab in our DFT code, with a search for lower electronic states, 2 runs (224 to 237 atoms): 40 to 44 s each on 32 vCPUs (AMD EPYC).", "rev-vdW-DF2 single point on a slab in our DFT code, with a search for lower electronic states (224 atoms): 77 s on 16 vCPUs (Intel Xeon).", "rev-vdW-DF2 force constants of an adsorbate by finite differences in our DFT code, 3 runs (237 atoms): 978 to 1,865 s each on 16 vCPUs (AMD EPYC, Intel Xeon)."]}